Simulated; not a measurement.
{"series": "As in Si", "what_changes": "the dopant's concentration, and with it the shape of its ordered array", "about": "These values are gathered from the members' own records, and the series may have further members that aren't given here. A pair of members is compared in the methods that have both. The methods disagree on it if two put it in opposite orders, each by more than any stated margin, and it's otherwise too close to tell if one is within that margin. Signs are counted likewise. A percentage is null where the mean size is within the margin. Agreement between methods doesn't show that they're right.", "quantities": [{"quantity": "free electrons for each dopant, with holes negative", "methods_and_checks": ["Plane-wave PAW calculations in VASP 6.6.1 (our patched build) of ordered supercells with the undoped lattice, on r²SCAN's structures (with rVV10 in a layered host), with no spin–orbit coupling. Our own script unfolds their bands onto the host's."], "members": [{"member": "0.463% of the Si sites (2.3×10²⁰ cm⁻³)", "r²SCAN": 1.0, "TASK": 1.0, "LAK": 1.0}, {"member": "0.781% of the Si sites (3.9×10²⁰ cm⁻³)", "HSE06": 1.0, "r²SCAN": 1.0, "TASK": 1.0, "LAK": 1.0}, {"member": "1.56% of the Si sites (7.7×10²⁰ cm⁻³)", "HSE06": 1.0, "r²SCAN": 1.0, "TASK": 1.0, "LAK": 1.0}, {"member": "1.85% of the Si sites (9.2×10²⁰ cm⁻³)", "note": "In HSE06, r²SCAN, TASK and LAK its effect on the Fermi level is uncertain.", "HSE06": 1.0, "r²SCAN": 1.0, "TASK": 1.0, "LAK": 1.0}, {"member": "3.12% of the Si sites (1.5×10²¹ cm⁻³)", "HSE06": 1.0, "r²SCAN": 1.0, "TASK": 1.0, "LAK": 1.0}], "agreement": {"margin": 0.15, "all methods": {"on_each_member's_sign": {"agree": 5, "disagree": 0}, "on_each_pair's_order": {"agree": 0, "disagree": 0, "too_close_to_tell": 10}}, "TASK against r²SCAN": {"on_each_member's_sign": {"agree": 5, "disagree": 0}, "on_each_pair's_order": {"agree": 0, "disagree": 0, "too_close_to_tell": 10}, "mean_difference": 0.0, "mean_absolute_difference_as_percent_of_the_mean_size": 0.0, "mean_absolute_difference_in_changes_between_members_as_percent_of_their_mean_size": null}, "LAK against r²SCAN": {"on_each_member's_sign": {"agree": 5, "disagree": 0}, "on_each_pair's_order": {"agree": 0, "disagree": 0, "too_close_to_tell": 10}, "mean_difference": 0.0, "mean_absolute_difference_as_percent_of_the_mean_size": 0.0, "mean_absolute_difference_in_changes_between_members_as_percent_of_their_mean_size": null}, "HSE06 against r²SCAN": {"on_each_member's_sign": {"agree": 4, "disagree": 0}, "on_each_pair's_order": {"agree": 0, "disagree": 0, "too_close_to_tell": 6}, "mean_difference": 0.0, "mean_absolute_difference_as_percent_of_the_mean_size": 0.0, "mean_absolute_difference_in_changes_between_members_as_percent_of_their_mean_size": null}}}, {"quantity": "the change in the gap between the host's band edges, at the undoped lattice, in eV", "methods_and_checks": ["Plane-wave PAW calculations in VASP 6.6.1 (our patched build) of ordered supercells with the undoped lattice, on r²SCAN's structures (with rVV10 in a layered host), with no spin–orbit coupling. Our own script unfolds their bands onto the host's. None of these functionals has the carriers' dynamical screening, which narrows a real doped crystal's gap, and only the hybrid has part of their exchange. The gap's narrowing by carriers missed our check: for Si in β-Ga₂O₃ and Zn in GaAs, HSE06 gave only about 12% of that inferred from measurements, and the meta-GGAs about 5%. For 11 isovalent dopants in tetrahedral hosts and In₂O₃, HSE06's change of gap, with the lattice free, always had the measured sign, and a median error of 0.02 eV, or 18% (15 to 34% in the meta-GGAs). It missed our check on the differences between one host's dopants. The array's shape matters. For 147 dopants in two shapes of cell, scaled to one concentration, r²SCAN's change of gap differed by a median of 0.012 eV (28% of it), and for one in ten by over 0.04 eV, or more than its own size. The edges are the host's own, at Γ and at 0.83 of the way from Γ to X, and each is the mean of any states that the dopant splits, at one k-point of the cell. Its own states, a split-off one or another valley may lie further into the gap."], "members": [{"member": "0.463% of the Si sites (2.3×10²⁰ cm⁻³)", "r²SCAN": -0.01, "TASK": -0.014, "LAK": -0.012}, {"member": "0.781% of the Si sites (3.9×10²⁰ cm⁻³)", "HSE06": -0.024, "r²SCAN": -0.015, "TASK": -0.021, "LAK": -0.017}, {"member": "1.56% of the Si sites (7.7×10²⁰ cm⁻³)", "HSE06": -0.028, "r²SCAN": -0.013, "TASK": -0.025, "LAK": -0.016}, {"member": "1.85% of the Si sites (9.2×10²⁰ cm⁻³)", "note": "In HSE06, r²SCAN, TASK and LAK its effect on the Fermi level is uncertain.", "HSE06": -0.029, "r²SCAN": -0.008, "TASK": -0.02, "LAK": -0.013}, {"member": "3.12% of the Si sites (1.5×10²¹ cm⁻³)", "HSE06": -0.047, "r²SCAN": -0.01, "TASK": -0.031, "LAK": -0.013}], "agreement": {"margin": 0.01, "all methods": {"on_each_member's_sign": {"agree": 2, "disagree": 0, "too_close_to_tell": 3}, "on_each_pair's_order": {"agree": 0, "disagree": 0, "too_close_to_tell": 10}}, "TASK against r²SCAN": {"on_each_member's_sign": {"agree": 2, "disagree": 0, "too_close_to_tell": 3}, "on_each_pair's_order": {"agree": 0, "disagree": 0, "too_close_to_tell": 10}, "mean_difference": -0.011, "mean_absolute_difference_as_percent_of_the_mean_size": 98.2, "mean_absolute_difference_in_changes_between_members_as_percent_of_their_mean_size": null}, "LAK against r²SCAN": {"on_each_member's_sign": {"agree": 2, "disagree": 0, "too_close_to_tell": 3}, "on_each_pair's_order": {"agree": 0, "disagree": 0, "too_close_to_tell": 10}, "mean_difference": -0.003, "mean_absolute_difference_as_percent_of_the_mean_size": 26.8, "mean_absolute_difference_in_changes_between_members_as_percent_of_their_mean_size": null}, "HSE06 against r²SCAN": {"on_each_member's_sign": {"agree": 2, "disagree": 0, "too_close_to_tell": 2}, "on_each_pair's_order": {"agree": 0, "disagree": 0, "too_close_to_tell": 6}, "mean_difference": -0.0205, "mean_absolute_difference_as_percent_of_the_mean_size": 178.3, "mean_absolute_difference_in_changes_between_members_as_percent_of_their_mean_size": null}}}, {"quantity": "the change in the gap once the lattice is free, in eV", "methods_and_checks": ["Plane-wave PAW calculations in VASP 6.6.1 (our patched build) of ordered supercells with the undoped lattice, on r²SCAN's structures (with rVV10 in a layered host), with no spin–orbit coupling. Our own script unfolds their bands onto the host's. None of these functionals has the carriers' dynamical screening, which narrows a real doped crystal's gap, and only the hybrid has part of their exchange. The gap's narrowing by carriers missed our check: for Si in β-Ga₂O₃ and Zn in GaAs, HSE06 gave only about 12% of that inferred from measurements, and the meta-GGAs about 5%. For 11 isovalent dopants in tetrahedral hosts and In₂O₃, HSE06's change of gap, with the lattice free, always had the measured sign, and a median error of 0.02 eV, or 18% (15 to 34% in the meta-GGAs). It missed our check on the differences between one host's dopants. The array's shape matters. For 147 dopants in two shapes of cell, scaled to one concentration, r²SCAN's change of gap differed by a median of 0.012 eV (28% of it), and for one in ten by over 0.04 eV, or more than its own size. The edges are the host's own, at Γ and at 0.83 of the way from Γ to X, and each is the mean of any states that the dopant splits, at one k-point of the cell. Its own states, a split-off one or another valley may lie further into the gap. To that is added the undoped host's change of gap, in r²SCAN, under the strain that would free the doped cell."], "members": [{"member": "0.463% of the Si sites (2.3×10²⁰ cm⁻³)", "r²SCAN": -0.01, "TASK": -0.014, "LAK": -0.012}, {"member": "0.781% of the Si sites (3.9×10²⁰ cm⁻³)", "HSE06": -0.024, "r²SCAN": -0.015, "TASK": -0.021, "LAK": -0.017}, {"member": "1.56% of the Si sites (7.7×10²⁰ cm⁻³)", "HSE06": -0.028, "r²SCAN": -0.013, "TASK": -0.025, "LAK": -0.016}, {"member": "1.85% of the Si sites (9.2×10²⁰ cm⁻³)", "note": "In HSE06, r²SCAN, TASK and LAK its effect on the Fermi level is uncertain.", "HSE06": -0.029, "r²SCAN": -0.008, "TASK": -0.02, "LAK": -0.013}, {"member": "3.12% of the Si sites (1.5×10²¹ cm⁻³)", "HSE06": -0.047, "r²SCAN": -0.01, "TASK": -0.03, "LAK": -0.013}], "agreement": {"margin": 0.01, "all methods": {"on_each_member's_sign": {"agree": 2, "disagree": 0, "too_close_to_tell": 3}, "on_each_pair's_order": {"agree": 0, "disagree": 0, "too_close_to_tell": 10}}, "TASK against r²SCAN": {"on_each_member's_sign": {"agree": 2, "disagree": 0, "too_close_to_tell": 3}, "on_each_pair's_order": {"agree": 0, "disagree": 0, "too_close_to_tell": 10}, "mean_difference": -0.0108, "mean_absolute_difference_as_percent_of_the_mean_size": 96.4, "mean_absolute_difference_in_changes_between_members_as_percent_of_their_mean_size": null}, "LAK against r²SCAN": {"on_each_member's_sign": {"agree": 2, "disagree": 0, "too_close_to_tell": 3}, "on_each_pair's_order": {"agree": 0, "disagree": 0, "too_close_to_tell": 10}, "mean_difference": -0.003, "mean_absolute_difference_as_percent_of_the_mean_size": 26.8, "mean_absolute_difference_in_changes_between_members_as_percent_of_their_mean_size": null}, "HSE06 against r²SCAN": {"on_each_member's_sign": {"agree": 2, "disagree": 0, "too_close_to_tell": 2}, "on_each_pair's_order": {"agree": 0, "disagree": 0, "too_close_to_tell": 6}, "mean_difference": -0.0205, "mean_absolute_difference_as_percent_of_the_mean_size": 178.3, "mean_absolute_difference_in_changes_between_members_as_percent_of_their_mean_size": null}}}, {"quantity": "the Fermi level's depth into the conduction band, in eV", "methods_and_checks": ["Plane-wave PAW calculations in VASP 6.6.1 (our patched build) of ordered supercells with the undoped lattice, on r²SCAN's structures (with rVV10 in a layered host), with no spin–orbit coupling. Our own script unfolds their bands onto the host's. The rise of the absorption edge, or of the Fermi level over the valence edge, missed our check: for 10 donors in oxides and GaN, HSE06's was always above the measured one, by a median of 0.24 eV, or 82%, and the meta-GGAs' by 0.23 to 0.29 eV. It had the right order in 39 of the 41 pairs of one lab's samples that differ by over 0.05 eV. Between two shapes of cell, for 120 donors and acceptors in r²SCAN, the dopant's effect on the Fermi level differed by a median of 0.006 eV (2% of its depth), and for one in ten by over 0.04 eV (9%). Its effect on the mass differed by under 4% of the mass for nine in ten."], "members": [{"member": "0.463% of the Si sites (2.3×10²⁰ cm⁻³)", "r²SCAN": 0.12, "TASK": 0.124, "LAK": 0.116}, {"member": "0.781% of the Si sites (3.9×10²⁰ cm⁻³)", "HSE06": 0.16, "r²SCAN": 0.156, "TASK": 0.16, "LAK": 0.151}, {"member": "1.56% of the Si sites (7.7×10²⁰ cm⁻³)", "HSE06": 0.23, "r²SCAN": 0.224, "TASK": 0.231, "LAK": 0.218}, {"member": "1.85% of the Si sites (9.2×10²⁰ cm⁻³)", "note": "In HSE06, r²SCAN, TASK and LAK its effect on the Fermi level is uncertain.", "HSE06": 0.269, "r²SCAN": 0.259, "TASK": 0.27, "LAK": 0.254}, {"member": "3.12% of the Si sites (1.5×10²¹ cm⁻³)", "HSE06": 0.36, "r²SCAN": 0.346, "TASK": 0.369, "LAK": 0.336}], "agreement": {"margin": 0.03, "all methods": {"on_each_member's_sign": {"agree": 5, "disagree": 0}, "on_each_pair's_order": {"agree": 10, "disagree": 0}}, "TASK against r²SCAN": {"on_each_member's_sign": {"agree": 5, "disagree": 0}, "on_each_pair's_order": {"agree": 10, "disagree": 0}, "mean_difference": 0.0098, "mean_absolute_difference_as_percent_of_the_mean_size": 4.4, "mean_absolute_difference_in_changes_between_members_as_percent_of_their_mean_size": 8.1}, "LAK against r²SCAN": {"on_each_member's_sign": {"agree": 5, "disagree": 0}, "on_each_pair's_order": {"agree": 10, "disagree": 0}, "mean_difference": -0.006, "mean_absolute_difference_as_percent_of_the_mean_size": 2.7, "mean_absolute_difference_in_changes_between_members_as_percent_of_their_mean_size": 2.3}, "HSE06 against r²SCAN": {"on_each_member's_sign": {"agree": 4, "disagree": 0}, "on_each_pair's_order": {"agree": 6, "disagree": 0}, "mean_difference": 0.0085, "mean_absolute_difference_as_percent_of_the_mean_size": 3.5, "mean_absolute_difference_in_changes_between_members_as_percent_of_their_mean_size": 5.6}}}, {"quantity": "the electrons' optical mass, in free electron masses", "methods_and_checks": ["Plane-wave PAW calculations in VASP 6.6.1 (our patched build) of ordered supercells with the undoped lattice, on r²SCAN's structures (with rVV10 in a layered host), with no spin–orbit coupling. Our own script unfolds their bands onto the host's. The masses missed our check against measured plasma energies: for 10 pairs of host and dopant, HSE06's median error was 32%, and the meta-GGAs' 19 to 34%. In HSE06, Mo in In₂O₃ got no mass, and counts as a miss. P in Ge was within 1%, Sn in In₂O₃ about 10% too light, C in GaAs 45% too heavy, and Nb in SrTiO₃ 65% too light. Two labs' masses for Al in ZnO themselves differ by a factor of 1.8. Between two shapes of cell, for 120 donors and acceptors in r²SCAN, the dopant's effect on the Fermi level differed by a median of 0.006 eV (2% of its depth), and for one in ten by over 0.04 eV (9%). Its effect on the mass differed by under 4% of the mass for nine in ten."], "members": [{"member": "0.463% of the Si sites (2.3×10²⁰ cm⁻³)", "r²SCAN": 0.313, "TASK": 0.306, "LAK": 0.331}, {"member": "0.781% of the Si sites (3.9×10²⁰ cm⁻³)", "HSE06": 0.334, "r²SCAN": 0.34, "TASK": 0.321, "LAK": 0.346}, {"member": "1.56% of the Si sites (7.7×10²⁰ cm⁻³)", "HSE06": 0.353, "r²SCAN": 0.366, "TASK": 0.355, "LAK": 0.384}, {"member": "1.85% of the Si sites (9.2×10²⁰ cm⁻³)", "note": "In HSE06, r²SCAN, TASK and LAK its effect on the Fermi level is uncertain.", "HSE06": 0.357, "r²SCAN": 0.368, "TASK": 0.36, "LAK": 0.386}, {"member": "3.12% of the Si sites (1.5×10²¹ cm⁻³)", "HSE06": 0.357, "r²SCAN": 0.372, "TASK": 0.361, "LAK": 0.392}], "agreement": {"margin": 0.03, "all methods": {"on_each_member's_sign": {"agree": 5, "disagree": 0}, "on_each_pair's_order": {"agree": 3, "disagree": 0, "too_close_to_tell": 7}}, "TASK against r²SCAN": {"on_each_member's_sign": {"agree": 5, "disagree": 0}, "on_each_pair's_order": {"agree": 4, "disagree": 0, "too_close_to_tell": 6}, "mean_difference": -0.0112, "mean_absolute_difference_as_percent_of_the_mean_size": 3.2, "mean_absolute_difference_in_changes_between_members_as_percent_of_their_mean_size": null}, "LAK against r²SCAN": {"on_each_member's_sign": {"agree": 5, "disagree": 0}, "on_each_pair's_order": {"agree": 4, "disagree": 0, "too_close_to_tell": 6}, "mean_difference": 0.016, "mean_absolute_difference_as_percent_of_the_mean_size": 4.5, "mean_absolute_difference_in_changes_between_members_as_percent_of_their_mean_size": null}, "HSE06 against r²SCAN": {"on_each_member's_sign": {"agree": 4, "disagree": 0}, "on_each_pair's_order": {"agree": 0, "disagree": 0, "too_close_to_tell": 6}, "mean_difference": -0.0113, "mean_absolute_difference_as_percent_of_the_mean_size": 3.1, "mean_absolute_difference_in_changes_between_members_as_percent_of_their_mean_size": null}}}, {"quantity": "the electrons' optical mass over that of the undoped host's rigid bands with as many, less one, in %", "methods_and_checks": ["Plane-wave PAW calculations in VASP 6.6.1 (our patched build) of ordered supercells with the undoped lattice, on r²SCAN's structures (with rVV10 in a layered host), with no spin–orbit coupling. Our own script unfolds their bands onto the host's. Between two shapes of cell, for 120 donors and acceptors in r²SCAN, the dopant's effect on the Fermi level differed by a median of 0.006 eV (2% of its depth), and for one in ten by over 0.04 eV (9%). Its effect on the mass differed by under 4% of the mass for nine in ten."], "members": [{"member": "0.463% of the Si sites (2.3×10²⁰ cm⁻³)", "r²SCAN": 3.0, "TASK": 5.0, "LAK": 5.0}, {"member": "0.781% of the Si sites (3.9×10²⁰ cm⁻³)", "HSE06": 1.0, "r²SCAN": 2.0, "TASK": 2.0, "LAK": 3.0}, {"member": "1.56% of the Si sites (7.7×10²⁰ cm⁻³)", "HSE06": 1.0, "r²SCAN": 2.0, "TASK": 3.0, "LAK": 3.0}, {"member": "1.85% of the Si sites (9.2×10²⁰ cm⁻³)", "note": "In HSE06, r²SCAN, TASK and LAK its effect on the Fermi level is uncertain.", "HSE06": 1.0, "r²SCAN": 2.0, "TASK": 3.0, "LAK": 2.0}, {"member": "3.12% of the Si sites (1.5×10²¹ cm⁻³)", "HSE06": 0.0, "r²SCAN": 1.0, "TASK": 1.0, "LAK": 2.0}], "agreement": {"margin": 8.0, "all methods": {"on_each_member's_sign": {"agree": 0, "disagree": 0, "too_close_to_tell": 5}, "on_each_pair's_order": {"agree": 0, "disagree": 0, "too_close_to_tell": 10}}, "TASK against r²SCAN": {"on_each_member's_sign": {"agree": 0, "disagree": 0, "too_close_to_tell": 5}, "on_each_pair's_order": {"agree": 0, "disagree": 0, "too_close_to_tell": 10}, "mean_difference": 0.8, "mean_absolute_difference_as_percent_of_the_mean_size": null, "mean_absolute_difference_in_changes_between_members_as_percent_of_their_mean_size": null}, "LAK against r²SCAN": {"on_each_member's_sign": {"agree": 0, "disagree": 0, "too_close_to_tell": 5}, "on_each_pair's_order": {"agree": 0, "disagree": 0, "too_close_to_tell": 10}, "mean_difference": 1.0, "mean_absolute_difference_as_percent_of_the_mean_size": null, "mean_absolute_difference_in_changes_between_members_as_percent_of_their_mean_size": null}, "HSE06 against r²SCAN": {"on_each_member's_sign": {"agree": 0, "disagree": 0, "too_close_to_tell": 4}, "on_each_pair's_order": {"agree": 0, "disagree": 0, "too_close_to_tell": 6}, "mean_difference": -1.0, "mean_absolute_difference_as_percent_of_the_mean_size": null, "mean_absolute_difference_in_changes_between_members_as_percent_of_their_mean_size": null}}}, {"quantity": "the lattice's mean linear strain over the dopants' density, in Å³", "methods_and_checks": ["r²SCAN in VASP 6.6.1 (our patched build): the stress of an ordered supercell, relaxed at the undoped lattice, over the host's stiffness. Against measured lattices, for 17 dopants in Si, Ge, diamond, GaAs, GaSb and two oxides, the median error in the strain over the dopants' density was 0.25 Å³, or 9%, with every sign right, which passed our check. In those oxides, Nb's in SrTiO₃ was 1% too large, and Sn's in In₂O₃ 37% too small. It has no layered host."], "members": [{"member": "0.463% of the Si sites (2.3×10²⁰ cm⁻³)", "r²SCAN": -0.09}, {"member": "0.781% of the Si sites (3.9×10²⁰ cm⁻³)", "r²SCAN": -0.03}, {"member": "1.56% of the Si sites (7.7×10²⁰ cm⁻³)", "r²SCAN": -0.02}, {"member": "1.85% of the Si sites (9.2×10²⁰ cm⁻³)", "note": "In HSE06, r²SCAN, TASK and LAK its effect on the Fermi level is uncertain.", "r²SCAN": 0.03}, {"member": "3.12% of the Si sites (1.5×10²¹ cm⁻³)", "r²SCAN": 0.02}]}]}